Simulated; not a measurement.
{"formula": "V4O9", "space_group": "C2/m", "property": "Bader charges", "method": {"name": "r²SCAN+U (U = 1 eV on V), with Bader's analysis of the density", "program": "our DFT code", "known_error": "In our tests on over 100 crystals, our DFT code's and VASP's mean charges of an element differed by 0.01 e in the median, and by about 0.3 e at most, in perchlorates, where our DFT code's match a calculation with all the electrons."}, "notes": ["Sites are numbered by element in the order of the structure's list, and are given only where an element's atoms differ by 0.05 e or more.", "A Bader charge is not an oxidation state: in a salt it's usually smaller, and in an alloy it also counts how the atoms share the space.", "Our own script averages the atoms' charges, and gives any maximum of the density on a bond between two like atoms of a non-metal or metalloid to those atoms.", "The remaining notes are on the crystal's structure and ground state.", "r²SCAN+U can choose the wrong magnetic order, or give one to a crystal that really has none.", "A U can give moments to a compound with one d electron that really has none, as it does the metal SrVO₃, and VO₂, whose ions really pair.", "With a U, an order of the d orbitals can distort a crystal far more than it really does."], "caution": "The crystal's structure or ground state is in some doubt; see the notes after the results.", "values": {"mean_charges_e": {"V": 2.24, "O": -1.0}, "charges_of_unlike_sites_e": {"V1": 2.17, "V2": 2.18, "V3": 2.17, "V4": 2.15, "V5": 2.32, "V6": 2.31, "O1": -0.85, "O2": -0.87, "O3": -0.85, "O4": -0.82, "O5": -1.13, "O6": -1.15, "O7": -1.03, "O8": -0.97, "O9": -1.01, "O10": -0.99, "O11": -1.01}, "mean_basin_volumes_Å3": {"V": 7.6, "O": 15.8}}, "structure": {"cell": {"a": 8.198, "b": 10.354, "c": 16.524, "beta": 90.28}, "sites": [["V", "4i", 0.1406, 0, 0.3479], ["V", "4i", 0.1555, 0, 0.1069], ["V", "4i", 0.2105, 0, 0.578], ["V", "4i", 0.2222, 0, 0.8767], ["V", "8j", 0.0175, 0.2874, 0.6488], ["V", "8j", 0.0195, 0.2855, 0.8535], ["O", "4i", 0.1207, 0, 0.2512], ["O", "4i", 0.1837, 0, 0.4821], ["O", "4i", 0.1894, 0, 0.0118], ["O", "4i", 0.2419, 0, 0.7809], ["O", "8j", 0.0332, 0.1236, 0.8859], ["O", "8j", 0.0394, 0.1224, 0.6191], ["O", "8j", 0.0402, 0.2859, 0.25], ["O", "8j", 0.1188, 0.3655, 0.094], ["O", "8j", 0.1259, 0.3688, 0.4031], ["O", "8j", 0.1961, 0.3618, 0.6426], ["O", "8j", 0.1996, 0.36, 0.8592]], "relaxed_in": "r²SCAN+U (U = 1 eV on V)", "starting_structure": "a calculated one from the Materials Project"}, "ground_state": {"method": "r²SCAN+U", "program": "our DFT code", "energy_above_hull_meV_per_atom": 1, "magnetic_order": "ferromagnetic", "kind_of_order_is_decided_in_this_method": false}, "notes_on_the_results": {"notes": ["The remaining notes are on the crystal's structure and ground state.", "The crystal's relaxation began in space group Cmcm with 52 atoms in the primitive cell, and didn't keep that symmetry.", "The magnetic order is undecided, since the lowest states are too close to rank with confidence.", "The gap depends on the order: in r²SCAN+U and on the same k-points, another state, with opposed spins and no net moment, has a gap that is 0.08 eV wider."]}, "run_times": {"this_property": ["Our DFT code, r²SCAN+U single point with Bader charges (52 atoms, 60 k-points, spin-polarised): 3.0 min on 16 vCPUs (AMD EPYC)."]}}